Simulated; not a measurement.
{"formula": "KInBr3", "space_group": "P-3", "property": "lattice thermal conductivity", "of": {"temperature_K": 300}, "method": {"name": "the phonons' Boltzmann equation with three-phonon, four-phonon and isotope scattering, and wave-like tunnelling between branches, on forces from r²SCAN+rVV10", "program": "The DFT code, phono3py 4.13 and FourPhonon 1.3, with our own scripts for the force constants", "known_error": "In our tests near 300 K, some in PBEsol, crystals that were too anharmonic for this method or had imaginary modes came out at 0.3 to 4 times the measured value."}, "notes": ["The crystal is taken as perfectly ordered, and any mixing of its elements on one kind of site, as in a solid solution, would usually lower the conductivity, and greatly if their masses differ widely.", "An element's sites are numbered in the order in which the structure lists them.", "Wavevectors q are in the reciprocal axes of the conventional cell.", "The remaining notes are on the crystal's structure and ground state.", "The gap of a halide in r²SCAN+rVV10 is typically 25 to 35% too narrow, by our tests."], "caution": "Some of these results are doubtful; see the notes after them.", "values": {"conductivity_W_per_m_K": null}, "structure": {"cell": {"a": 8.469, "c": 10.733}, "sites": [["K", "2c", 0, 0, 0.2379], ["K", "2d", "1/3", "2/3", 0.3714], ["In", "2d", "1/3", "2/3", 0.7428], ["In", "2d", "1/3", "2/3", 0.997], ["Br", "6g", 0.086, 0.3898, 0.1243], ["Br", "6g", 0.0956, 0.3811, 0.6193]], "relaxed_in": "r²SCAN+rVV10", "starting_structure": "a calculated one from the Materials Project"}, "ground_state": {"method": "r²SCAN+rVV10", "program": "dft", "energy_above_hull_meV_per_atom": 0, "magnetic_order": "none"}, "notes_on_the_results": {"notes": ["The conductivity isn't settled, since at 300 K the calculated widths of its phonons are on average 8.0% of their frequencies, and we trust this perturbation theory only up to 8%. The fitted force constants give no imaginary phonon.", "The solution itself came to 0.42 W/(m K), as a mean over directions. That and the figures below may be far off, and count as no values. In our tests, crystals that were too anharmonic mostly came out at 0.4 to 0.9 times their measured conductivities, but CuI at 4 times. The force constants were fitted to the forces in 70 randomly displaced supercells, with Born charges found by perturbation theory with r²SCAN.", "By direction, the solution came to 0.45 W/(m K) in the plane of a and b, and 0.36 along c.", "The heat capacity is 1.21 MJ/(m³ K). In displacements as large as classical thermal motion's, the cubic forces are 25% of the harmonic ones. The strongest bonds set that figure, which says little of a loosely held atom. Over all the modes, most of which carry little heat, the phonons' widths are on average 8.0% of their frequencies. Four-phonon collisions make 15% of the scattering of those that carry the heat.", "Half of the heat is carried by phonons below 18 cm⁻¹, and nine tenths below 64, in a spectrum that reaches 242 and whose widest gap runs from 208 to 236. Half is carried by free paths of over 10 nm, in modes that hold 0.51% of the heat capacity. Half is carried by phonons that are faster than 1.3 km/s, and half by those that live longer than 7.1 ps. These medians follow whichever modes still carry the heat, so more scattering can raise them.", "By frequency, in steps of 10 cm⁻¹ from zero, the shares of the heat are 13, 45, 15, 8, 5, 3, 2, 2, 2 and 1%, with 5% above 100. By branch, counted from the lowest at each wavevector, the first 6 carry 28, 25, 18, 4, 2 and 1%, and the other 54 together 22%.", "These are the 8 modes with the largest shares of the heat on this mesh of 343 wavevectors, each with its number of equivalent wavevectors, its frequency, speed and lifetime, and their joint share: branch 1 at q = (1/7, 0, 0), ×6, 8 cm⁻¹, 1.5 km/s, 34 ps, 6.5%; branch 2 at q = (1/7, 0, 0), ×6, 10 cm⁻¹, 1.8 km/s, 22 ps, 6.1%; branch 3 at q = (1/7, 0, 0), ×6, 17 cm⁻¹, 2.5 km/s, 11 ps, 6.0%; branch 2 at q = (0, 1/7, 1/7), ×6, 13 cm⁻¹, 1.7 km/s, 15 ps, 3.2%; branch 3 at q = (0, 1/7, 1/7), ×6, 19 cm⁻¹, 2.3 km/s, 8.3 ps, 3.2%; branch 1 at q = (1/7, 0, 1/7), ×6, 9 cm⁻¹, 1.3 km/s, 26 ps, 3.1%; branch 1 at q = (0, 1/7, 1/7), ×6, 12 cm⁻¹, 1.5 km/s, 19 ps, 3.1%; branch 3 at q = (0, 0, 1/7), ×2, 12 cm⁻¹, 2.6 km/s, 22 ps, 3.0%. The modes nearest Γ also stand for the longer waves that the mesh misses, so their shares, and those of the lowest frequencies, depend on the mesh.", "It would be 11% higher without four-phonon scattering, the same with one isotope of each element, and the same by relaxation times. Tunnelling between modes gives 42% of it, or 0.17 W/(m K), which is left out of the shares of the heat above. Our own correction for the longest sound waves, which phono3py's mesh samples poorly, gives 10% of the conductivity. In grains of 100 nm, whose walls scatter every phonon, it is 0.38 W/(m K), or 90% as much. That includes 0.17 W/(m K) of tunnelling, which was calculated again with the walls' scattering added to the modes' widths. Of the heat in those grains, tunnelling aside, half is carried below 20 cm⁻¹ and nine tenths below 74, and the lowest three branches carry 66%. With tunnelling, the conductivity within such a grain is 0.41 W/(m K) along a, 0.41 along b and 0.32 along c. Tunnelling isn't calculated again for the mean values without four-phonon scattering and with one isotope of each element, but is held at 0.17 W/(m K).", "By the fitted force constants, the lowest optical mode at Γ is 28 cm⁻¹, with 62% of its kinetic energy on Br (33% on Br1 and 29% on Br2) and 37% on K (37% on K1); and the lowest mode of the waves that double the cell, at A, is 20 cm⁻¹, moving the atoms mostly perpendicular to c, with 55% of its kinetic energy on Br (39% on Br1 and 16% on Br2) and 39% on In (25% on In2 and 14% on In1). Under 40 cm⁻¹ the fit can be off by tens of cm⁻¹, and can hide a weak instability. A mode can be low because its atoms are heavy, so these shares needn't show which atom is held most loosely.", "At 300 K its phonons are strongly damped. Heat then also shifts their frequencies, which is left out, and can change the value by a third or more.", "A separate calculation of its harmonic spectrum, by frozen waves, found no imaginary mode at its own wavevectors."]}, "run_times": {"this_property": ["Drawing of randomly displaced supercells: 2 s on 4 vCPUs (AMD EPYC).", "r²SCAN+rVV10 single point, 72 runs: from 6 s (60 atoms, 2 k-points) to 25 s (100 atoms, 4 k-points) on 16 vCPUs (AMD EPYC), summing to 16 min.", "r²SCAN+rVV10 single point, 2 runs (60 atoms, 1 k-point): 15 to 16 s each on 4 vCPUs (AMD EPYC).", "r²SCAN DFPT permittivity and Born charges with their ground state (20 atoms, 24 k-points, further k-points of its own for the field's response): 21 s on 16 vCPUs (AMD EPYC).", "phono3py and FourPhonon, phonon Boltzmann transport with three-phonon scattering and randomly sampled four-phonon processes, after a fit of force constants to given forces (20 atoms, 343 three-phonon q-points): 5.8 min on 16 vCPUs (AMD EPYC).", "Together these used 5.9 vCPU-hours."]}}